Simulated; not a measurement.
{"formula": "Rb7O2Cl3", "space_group": "I4/mmm", "property": "electric field gradients and quadrupole couplings", "method": {"name": "r²SCAN+rVV10", "program": "dft", "known_error": "In our tests on 74 crystals, 83 quadrupole couplings of various elements lay typically 10% from the measured ones, and within 25% four times in five, though small ones can be far off."}, "notes": ["The gradients are for atoms at rest. Vzz is the tensor's principal value of largest size. A coupling is the size of eQVzz/h, for the isotope's tabulated quadrupole moment Q (Stone, IAEA, INDC(NDS)-0833, 2021). A site's number counts its element's sites in the structure's order."], "caution": "The crystal's structure or ground state is in some doubt; see the notes after the results.", "structure": {"cell": {"a": 5.353, "c": 26.99}, "sites": [["Rb", "2a", 0, 0, 0], ["Rb", "4e", 0, 0, 0.1972], ["Rb", "8g", 0, 0.5, 0.0962], ["O", "4e", 0, 0, 0.1011], ["Cl", "2b", 0, 0, 0.5], ["Cl", "4e", 0, 0, 0.3204]], "relaxed_in": "r²SCAN+rVV10", "starting_structure": "a calculated one from the Alexandria database"}, "values": {"sites": {"Rb1": {"Vzz_1e21_V_per_m2": -20.6, "asymmetry": 0.0, "isotope": "87Rb", "quadrupole_coupling_size_MHz": 66.6, "highest_NQR_line_MHz": 33.3}, "Rb2": {"Vzz_1e21_V_per_m2": -13.0, "asymmetry": 0.0, "isotope": "87Rb", "quadrupole_coupling_size_MHz": 42.0, "highest_NQR_line_MHz": 21.0}, "Rb3": {"Vzz_1e21_V_per_m2": -20.6, "asymmetry": 0.12, "isotope": "87Rb", "quadrupole_coupling_size_MHz": 66.5, "highest_NQR_line_MHz": 33.3}, "O": {"Vzz_1e21_V_per_m2": 0.73, "asymmetry": 0.0, "isotope": "17O", "quadrupole_coupling_size_MHz": 0.454, "highest_NQR_line_MHz": 0.136}, "Cl1": {"Vzz_1e21_V_per_m2": -0.98, "asymmetry": 0.0, "Vzz_axis": "along c", "isotope": "35Cl", "quadrupole_coupling_size_MHz": 1.93, "highest_NQR_line_MHz": 0.966}, "Cl2": {"Vzz_1e21_V_per_m2": -0.99, "asymmetry": 0.0, "Vzz_axis": "along c (towards a neighbouring Rb)", "isotope": "35Cl", "quadrupole_coupling_size_MHz": 1.95, "highest_NQR_line_MHz": 0.973}}}, "ground_state": {"method": "r²SCAN+rVV10", "program": "dft", "energy_above_hull_meV_per_atom": 51, "magnetic_order": "none"}, "notes_on_the_results": {"notes": ["By Löwdin's projections, Cl1's p orbital along the axis of Vzz holds 1.93 electrons, and the two across it 1.92 each on average; Cl2's p orbital along the axis of Vzz holds 1.93 electrons, and the two across it 1.93 each on average. These counts move charge from anions to cations, so they compare only between sites with like neighbours, and to about 0.03 electron. In our tests an imbalance of under 0.2 electron followed the gradient poorly.", "The remaining notes are on the crystal's structure and ground state.", "At its size, the gap in r²SCAN+rVV10 is typically 20 to 40% too narrow, by our tests, and can be under half the real one."]}, "run_times": {"this_property": ["r²SCAN+rVV10 single point with electric field gradients (12 atoms, 100 k-points): 21 s on 4 vCPUs (Intel Xeon).", "r²SCAN+rVV10 single point (12 atoms, 100 k-points): 26 s on 4 vCPUs (Intel Xeon).", "Together these used 3.1 vCPU-minutes."]}}